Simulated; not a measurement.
{"material": "amorphous Hf₀.₆Dy₀.₄O₁.₈ on 4H-SiC", "family": "amorphous insulators on GaN and silicon carbide", "design": {"channel": "4H-SiC", "host": "Hf", "guest": "Dy", "share": 0.4, "nitrogen": 0}, "what": "one periodic stack of amorphous Hf₀.₆Dy₀.₄O₁.₈ and 4H-SiC(0001), with two interfaces", "formula": "Dy14Hf21C120H24O75Si120", "method": "Quenched from the melt with the learned potential PET-MAD, and partly relaxed in r²SCAN (our DFT code) with the channel's inner planes held. The barriers use this stack's line-up, HSE06 edges for the channel, and dielectric-dependent PBE0 edges for the vibrating glass. The channel is two mirrored halves, whose backs are capped with hydrogen and face each other across a gap.", "check_against_measurements": {"summary": "Barriers for holes were compared with 18 photoemission values from three groups, mostly of simple oxides on GaN. A change of insulator within one group's values was 0.63 eV off, against 1.03 eV for predicting no change, but among the metal oxides alone it was hardly better than predicting no change. Barriers for electrons failed the same check (1.6 eV off, no better than no change), and oxynitrides, the interface's own dipole and the other properties are unchecked.", "properties": {"barrier for holes": {"bar": "missed, with an error in a change of 0.63 eV, where 0.5 was allowed and predicting no change gives 1.03", "least_change_taken_as_resolved": "0.65 eV"}}, "failed": {"barrier for electrons": "an error in a change of 1.63 eV, against a bar of 0.50 and 1.60 for predicting no change"}}, "known_limit": "Against 12 measured cases on GaN and SiC, ten of this method's conduction edges were within about 0.8 eV, as often high as low. MgO's was about 3 eV too low, and that of an oxide of Al and Ti 1.5 eV too high. So a change in the barrier for electrons between insulators was no better than predicting none. Where our DFT code holds a lanthanide's 4f shell in the core, it uses pslibrary's PAW files with an added f projector. That projector was set by agreement with VASP, so a repeat in VASP isn't wholly independent.", "caveats": ["The learned potential treated Dy as Y. DFT has Dy with its 4f shell in the core, so the edges leave out any 4f levels.", "By our own rule, a cell is partly crystallised if its cations' strongest Bragg peak is over half a perfect crystal's. Glassy ones have 0.15 to 0.4 of it, and some lie between.", "The hybrid's gaps of these glasses can miss those of real films by about 2 eV either way. Silica's is 9.9 eV against a measured 8.9 (Afanas'ev and Stesmans, 2000), and MgO's barriers on GaN are 2.3 eV for holes and 0.1 for electrons, against a measured 1.2 and 2.8 (Supardan and colleagues, 2019)."], "against_photoemission": "This very pair wasn't compared. In the check's HfO₂ on 4H-SiC, the insulator's conduction edge over the channel's valence edge is 0.23 eV above one group's measured value, and the barrier for holes is 0.57 eV above one group's measured value. This design may miss by another amount.", "quench_ps": 13.8, "partly_crystallised": false, "strongest_bragg_peak_of_the_cations": 0.317, "barriers_ev": {"electrons": 0.706, "holes": 2.257}, "r2scan_gap_at_one_k_point_ev": 2.463, "largest_force_left_ev_angstrom": 0.049, "structure_from_learned_potential": {"lattice_angstrom": [[9.228, 5.328, 0.0], [-9.228, 5.328, 0.0], [0.0, 0.0, 44.693]], "sites_fractional": [["Si", 0.9993, 0.4951, 0.6148], ["Si", 0.1655, 0.8372, 0.6137], ["Si", 0.9982, 0.9982, 0.6122], ["Si", 0.1639, 0.33, 0.6145], ["Si", 0.3339, 0.6622, 0.6162], ["Si", 0.3375, 0.1713, 0.6128], ["Si", 0.5013, 0.5003, 0.6107], ["Si", 0.6674, 0.8324, 0.6126], ["Si", 0.4975, 0.9987, 0.6147], ["Si", 0.6677, 0.3324, 0.612], ["Si", 0.8314, 0.6619, 0.6115], ["Si", 0.8354, 0.1661, 0.6136], ["C", 0.1673, 0.6666, 0.6022], ["C", 0.3335, 0.0012, 0.5994], ["C", 0.1672, 0.1662, 0.5997], ["C", 0.3309, 0.4976, 0.5997], ["C", 0.4974, 0.8311, 0.6007], ["C", 0.5028, 0.3344, 0.598], ["C", 0.667, 0.6669, 0.5978], ["C", 0.8327, 0.9999, 0.5989], ["C", 0.6663, 0.1637, 0.6001], ["C", 0.8352, 0.4965, 0.5988], ["C", 0.999, 0.8321, 0.5986], ["C", 0.0003, 0.3319, 0.5991], ["Si", 0.167, 0.6665, 0.558], ["Si", 0.3333, 0.0001, 0.5571], ["Si", 0.1668, 0.1669, 0.5571], ["Si", 0.3322, 0.4998, 0.5571], ["Si", 0.4988, 0.8325, 0.5576], ["Si", 0.5005, 0.3334, 0.5562], ["Si", 0.6668, 0.667, 0.5562], ["Si", 0.8331, 0.0002, 0.5567], ["Si", 0.6665, 0.1658, 0.5572], ["Si", 0.834, 0.4991, 0.5567], ["Si", 0.0001, 0.8333, 0.5566], ["Si", 1.0, 0.3331, 0.5571], ["C", 0.1667, 0.5, 0.5429], ["C", 0.3333, 0.8333, 0.5429], ["C", 0.1667, 1.0, 0.5429], ["C", 0.3333, 0.3333, 0.5429], ["C", 0.5, 0.6667, 0.5429], ["C", 0.5, 0.1667, 0.5429], ["C", 0.6667, 0.5, 0.5429], ["C", 0.8333, 0.8333, 0.5429], ["C", 0.6667, 1.0, 0.5429], ["C", 0.8333, 0.3333, 0.5429], ["C", 0.0, 0.6667, 0.5429], ["C", 0.0, 0.1667, 0.5429], ["Si", 0.1667, 0.5, 0.5005], ["Si", 0.3333, 0.8333, 0.5005], ["Si", 0.1667, 1.0, 0.5005], ["Si", 0.3333, 0.3333, 0.5005], ["Si", 0.5, 0.6667, 0.5005], ["Si", 0.5, 0.1667, 0.5005], ["Si", 0.6667, 0.5, 0.5005], ["Si", 0.8333, 0.8333, 0.5005], ["Si", 0.6667, 1.0, 0.5005], ["Si", 0.8333, 0.3333, 0.5005], ["Si", 0.0, 0.6667, 0.5005], ["Si", 0.0, 0.1667, 0.5005], ["C", 0.1667, 0.6667, 0.4864], ["C", 0.3333, 0.0, 0.4864], ["C", 0.1667, 0.1667, 0.4864], ["C", 0.3333, 0.5, 0.4864], ["C", 0.5, 0.8333, 0.4864], ["C", 0.5, 0.3333, 0.4864], ["C", 0.6667, 0.6667, 0.4864], ["C", 0.8333, 0.0, 0.4864], ["C", 0.6667, 0.1667, 0.4864], ["C", 0.8333, 0.5, 0.4864], ["C", 0.0, 0.8333, 0.4864], ["C", 0.0, 0.3333, 0.4864], ["Si", 0.1667, 0.6667, 0.4441], ["Si", 0.3333, 0.0, 0.4441], ["Si", 0.1667, 0.1667, 0.4441], ["Si", 0.3333, 0.5, 0.4441], ["Si", 0.5, 0.8333, 0.4441], ["Si", 0.5, 0.3333, 0.4441], ["Si", 0.6667, 0.6667, 0.4441], ["Si", 0.8333, 0.0, 0.4441], ["Si", 0.6667, 0.1667, 0.4441], ["Si", 0.8333, 0.5, 0.4441], ["Si", 0.0, 0.8333, 0.4441], ["Si", 0.0, 0.3333, 0.4441], ["C", 1.0, 0.5, 0.4302], ["C", 0.1667, 0.8333, 0.4302], ["C", 0.0, 0.0, 0.4302], ["C", 0.1667, 0.3333, 0.4302], ["C", 0.3333, 0.6667, 0.4302], ["C", 0.3333, 0.1667, 0.4302], ["C", 0.5, 0.5, 0.4302], ["C", 0.6667, 0.8333, 0.4302], ["C", 0.5, 1.0, 0.4302], ["C", 0.6667, 0.3333, 0.4302], ["C", 0.8333, 0.6667, 0.4302], ["C", 0.8333, 0.1667, 0.4302], ["Si", 1.0, 0.5, 0.3878], ["Si", 0.1667, 0.8333, 0.3878], ["Si", 0.0, 0.0, 0.3878], ["Si", 0.1667, 0.3333, 0.3878], ["Si", 0.3333, 0.6667, 0.3878], ["Si", 0.3333, 0.1667, 0.3878], ["Si", 0.5, 0.5, 0.3878], ["Si", 0.6667, 0.8333, 0.3878], ["Si", 0.5, 1.0, 0.3878], ["Si", 0.6667, 0.3333, 0.3878], ["Si", 0.8333, 0.6667, 0.3878], ["Si", 0.8333, 0.1667, 0.3878], ["C", 0.1667, 0.6667, 0.3737], ["C", 0.3333, 0.0, 0.3737], ["C", 0.1667, 0.1667, 0.3737], ["C", 0.3333, 0.5, 0.3737], ["C", 0.5, 0.8333, 0.3737], ["C", 0.5, 0.3333, 0.3737], ["C", 0.6667, 0.6667, 0.3737], ["C", 0.8333, 0.0, 0.3737], ["C", 0.6667, 0.1667, 0.3737], ["C", 0.8333, 0.5, 0.3737], ["C", 0.0, 0.8333, 0.3737], ["C", 0.0, 0.3333, 0.3737], ["H", 0.1667, 0.6667, 0.3498], ["H", 0.3333, 0.0, 0.3498], ["H", 0.1667, 0.1667, 0.3498], ["H", 0.3333, 0.5, 0.3498], ["H", 0.5, 0.8333, 0.3498], ["H", 0.5, 0.3333, 0.3498], ["H", 0.6667, 0.6667, 0.3498], ["H", 0.8333, 0.0, 0.3498], ["H", 0.6667, 0.1667, 0.3498], ["H", 0.8333, 0.5, 0.3498], ["H", 0.0, 0.8333, 0.3498], ["H", 0.0, 0.3333, 0.3498], ["Si", 0.0005, 0.504, 0.001], ["Si", 0.1651, 0.8391, 0.0001], ["Si", 0.0014, 0.0029, 0.9997], ["Si", 0.168, 0.3358, 0.0006], ["Si", 0.3323, 0.6699, 0.0002], ["Si", 0.3355, 0.1696, 0.9994], ["Si", 0.4995, 0.5029, 0.9993], ["Si", 0.6681, 0.8328, 0.999], ["Si", 0.4965, 0.9996, 0.9979], ["Si", 0.6671, 0.3356, 0.9979], ["Si", 0.8348, 0.6668, 0.9995], ["Si", 0.8303, 0.1677, 0.0002], ["C", 0.1673, 0.6712, 0.0142], ["C", 0.3342, 0.0035, 0.0139], ["C", 0.1678, 0.1692, 0.0138], ["C", 0.333, 0.5024, 0.0138], ["C", 0.5012, 0.8349, 0.0129], ["C", 0.5008, 0.3369, 0.013], ["C", 0.6662, 0.667, 0.0136], ["C", 0.8332, 0.0015, 0.0132], ["C", 0.6642, 0.1669, 0.0131], ["C", 0.8326, 0.5001, 0.0141], ["C", 0.9982, 0.8362, 0.0141], ["C", 0.9998, 0.3337, 0.0137], ["Si", 0.1669, 0.6678, 0.0563], ["Si", 0.3339, 0.0009, 0.056], ["Si", 0.1669, 0.1668, 0.0562], ["Si", 0.3335, 0.5004, 0.0563], ["Si", 0.5004, 0.8339, 0.0557], ["Si", 0.5005, 0.3341, 0.0557], ["Si", 0.6664, 0.6665, 0.056], ["Si", 0.8331, 1.0, 0.056], ["Si", 0.6659, 0.1667, 0.0557], ["Si", 0.8328, 0.4998, 0.0561], ["Si", 0.9996, 0.8339, 0.0562], ["Si", 0.9997, 0.3331, 0.0563], ["C", 0.1667, 0.5, 0.0703], ["C", 0.3333, 0.8333, 0.0703], ["C", 0.1667, 1.0, 0.0703], ["C", 0.3333, 0.3333, 0.0703], ["C", 0.5, 0.6667, 0.0703], ["C", 0.5, 0.1667, 0.0703], ["C", 0.6667, 0.5, 0.0703], ["C", 0.8333, 0.8333, 0.0703], ["C", 0.6667, 1.0, 0.0703], ["C", 0.8333, 0.3333, 0.0703], ["C", 0.0, 0.6667, 0.0703], ["C", 0.0, 0.1667, 0.0703], ["Si", 0.1667, 0.5, 0.1127], ["Si", 0.3333, 0.8333, 0.1127], ["Si", 0.1667, 1.0, 0.1127], ["Si", 0.3333, 0.3333, 0.1127], ["Si", 0.5, 0.6667, 0.1127], ["Si", 0.5, 0.1667, 0.1127], ["Si", 0.6667, 0.5, 0.1127], ["Si", 0.8333, 0.8333, 0.1127], ["Si", 0.6667, 1.0, 0.1127], ["Si", 0.8333, 0.3333, 0.1127], ["Si", 0.0, 0.6667, 0.1127], ["Si", 0.0, 0.1667, 0.1127], ["C", 0.1667, 0.6667, 0.1268], ["C", 0.3333, 0.0, 0.1268], ["C", 0.1667, 0.1667, 0.1268], ["C", 0.3333, 0.5, 0.1268], ["C", 0.5, 0.8333, 0.1268], ["C", 0.5, 0.3333, 0.1268], ["C", 0.6667, 0.6667, 0.1268], ["C", 0.8333, 0.0, 0.1268], ["C", 0.6667, 0.1667, 0.1268], ["C", 0.8333, 0.5, 0.1268], ["C", 0.0, 0.8333, 0.1268], ["C", 0.0, 0.3333, 0.1268], ["Si", 0.1667, 0.6667, 0.169], ["Si", 0.3333, 0.0, 0.169], ["Si", 0.1667, 0.1667, 0.169], ["Si", 0.3333, 0.5, 0.169], ["Si", 0.5, 0.8333, 0.169], ["Si", 0.5, 0.3333, 0.169], ["Si", 0.6667, 0.6667, 0.169], ["Si", 0.8333, 0.0, 0.169], ["Si", 0.6667, 0.1667, 0.169], ["Si", 0.8333, 0.5, 0.169], ["Si", 0.0, 0.8333, 0.169], ["Si", 0.0, 0.3333, 0.169], ["C", 1.0, 0.5, 0.183], ["C", 0.1667, 0.8333, 0.183], ["C", 0.0, 0.0, 0.183], ["C", 0.1667, 0.3333, 0.183], ["C", 0.3333, 0.6667, 0.183], ["C", 0.3333, 0.1667, 0.183], ["C", 0.5, 0.5, 0.183], ["C", 0.6667, 0.8333, 0.183], ["C", 0.5, 1.0, 0.183], ["C", 0.6667, 0.3333, 0.183], ["C", 0.8333, 0.6667, 0.183], ["C", 0.8333, 0.1667, 0.183], ["Si", 1.0, 0.5, 0.2253], ["Si", 0.1667, 0.8333, 0.2253], ["Si", 0.0, 0.0, 0.2253], ["Si", 0.1667, 0.3333, 0.2253], ["Si", 0.3333, 0.6667, 0.2253], ["Si", 0.3333, 0.1667, 0.2253], ["Si", 0.5, 0.5, 0.2253], ["Si", 0.6667, 0.8333, 0.2253], ["Si", 0.5, 1.0, 0.2253], ["Si", 0.6667, 0.3333, 0.2253], ["Si", 0.8333, 0.6667, 0.2253], ["Si", 0.8333, 0.1667, 0.2253], ["C", 0.1667, 0.6667, 0.2395], ["C", 0.3333, 0.0, 0.2395], ["C", 0.1667, 0.1667, 0.2395], ["C", 0.3333, 0.5, 0.2395], ["C", 0.5, 0.8333, 0.2395], ["C", 0.5, 0.3333, 0.2395], ["C", 0.6667, 0.6667, 0.2395], ["C", 0.8333, 0.0, 0.2395], ["C", 0.6667, 0.1667, 0.2395], ["C", 0.8333, 0.5, 0.2395], ["C", 0.0, 0.8333, 0.2395], ["C", 0.0, 0.3333, 0.2395], ["H", 0.1667, 0.6667, 0.2634], ["H", 0.3333, 0.0, 0.2634], ["H", 0.1667, 0.1667, 0.2634], ["H", 0.3333, 0.5, 0.2634], ["H", 0.5, 0.8333, 0.2634], ["H", 0.5, 0.3333, 0.2634], ["H", 0.6667, 0.6667, 0.2634], ["H", 0.8333, 0.0, 0.2634], ["H", 0.6667, 0.1667, 0.2634], ["H", 0.8333, 0.5, 0.2634], ["H", 0.0, 0.8333, 0.2634], ["H", 0.0, 0.3333, 0.2634], ["O", 0.3759, 0.477, 0.6999], ["Hf", 0.6198, 0.384, 0.8557], ["O", 0.4828, 0.9987, 0.6515], ["Hf", 0.5411, 0.6737, 0.6784], ["O", 0.8356, 0.9163, 0.7045], ["Dy", 0.957, 0.8035, 0.6788], ["O", 0.8778, 0.2701, 0.7942], ["O", 0.2456, 0.3673, 0.7606], ["O", 0.6621, 0.3288, 0.9618], ["O", 0.4135, 0.9372, 0.8984], ["O", 0.522, 0.7597, 0.717], ["O", 0.1047, 0.2793, 0.708], ["Hf", 0.945, 0.0826, 0.812], ["O", 0.9977, 0.0905, 0.8571], ["O", 0.3598, 0.1898, 0.6492], ["O", 0.5557, 0.2236, 0.8858], ["Hf", 0.2055, 0.2415, 0.8626], ["Hf", 0.3354, 0.0086, 0.6774], ["O", 0.6812, 0.3216, 0.8164], ["O", 0.6526, 0.5869, 0.6969], ["O", 0.3284, 0.6663, 0.963], ["O", 0.2815, 0.8727, 0.7092], ["O", 0.1616, 0.5266, 0.9142], ["O", 0.8365, 0.5904, 0.7847], ["O", 0.0969, 0.0266, 0.7051], ["O", 0.3851, 0.2181, 0.7795], ["O", 0.1642, 0.2075, 0.8126], ["O", 0.2752, 0.8122, 0.7901], ["Dy", 0.2511, 0.787, 0.931], ["O", 0.6647, 0.7637, 0.8495], ["O", 0.5067, 0.5016, 0.6474], ["O", 0.6983, 0.3738, 0.706], ["O", 0.3992, 0.608, 0.7897], ["O", 0.0766, 0.7541, 0.8968], ["Dy", 0.264, 0.1927, 0.7359], ["O", 0.8288, 0.6513, 0.6472], ["O", 0.5883, 0.0421, 0.7658], ["O", 0.1754, 0.3418, 0.9622], ["Hf", 0.5398, 0.3741, 0.6783], ["O", 0.5511, 0.4954, 0.8268], ["Dy", 0.0044, 0.546, 0.8808], ["Hf", 0.8261, 0.9909, 0.9329], ["O", 0.2937, 0.4397, 0.8433], ["O", 0.5308, 0.4939, 0.7616], ["O", 0.7035, 0.0299, 0.9065], ["O", 0.9973, 0.4769, 0.6518], ["Hf", 0.6521, 0.1273, 0.8043], ["O", 0.4855, 0.9917, 0.9615], ["Hf", 0.4084, 0.5765, 0.7437], ["Hf", 0.9512, 0.9101, 0.7441], ["Hf", 0.4872, 0.5916, 0.8636], ["O", 0.8371, 0.5405, 0.8497], ["O", 0.4901, 0.513, 0.9617], ["Hf", 0.9006, 0.4729, 0.8084], ["O", 0.9432, 0.087, 0.7621], ["O", 0.6639, 0.8242, 0.649], ["O", 0.1989, 0.0747, 0.8951], ["Dy", 0.9818, 0.8692, 0.8697], ["O", 0.2895, 0.3493, 0.9053], ["O", 0.8388, 0.8447, 0.9081], ["O", 0.0089, 0.0211, 0.9624], ["O", 0.9489, 0.7265, 0.7258], ["Dy", 0.2677, 0.0101, 0.8019], ["O", 0.8299, 0.1691, 0.9622], ["O", 0.1501, 0.3238, 0.6513], ["O", 0.4159, 0.1973, 0.7034], ["O", 0.8543, 0.3558, 0.9076], ["Hf", 0.8244, 0.3238, 0.6815], ["O", 0.7432, 0.7907, 0.7587], ["Dy", 0.6879, 0.6368, 0.9305], ["O", 0.3383, 0.6409, 0.6541], ["O", 0.8444, 0.1707, 0.6508], ["Dy", 0.6896, 0.9644, 0.7361], ["Dy", 0.0254, 0.3411, 0.7507], ["O", 0.006, 0.4997, 0.9648], ["Hf", 0.9859, 0.3493, 0.9363], ["O", 0.7373, 0.0239, 0.8255], ["Dy", 0.5904, 0.9223, 0.8656], ["Hf", 0.2662, 0.6524, 0.8138], ["Hf", 0.3679, 0.3765, 0.7993], ["Dy", 0.716, 0.6985, 0.804], ["O", 0.3938, 0.723, 0.8498], ["O", 0.0769, 0.534, 0.8359], ["O", 0.6841, 0.8336, 0.9619], ["Hf", 0.338, 0.5234, 0.9336], ["O", 0.9882, 0.9951, 0.6488], ["O", 0.9285, 0.8921, 0.812], ["O", 0.3793, 0.2325, 0.8464], ["O", 0.1833, 0.9285, 0.8453], ["O", 0.8127, 0.1583, 0.707], ["O", 0.1457, 0.9596, 0.7603], ["Dy", 0.7331, 0.542, 0.7397], ["Hf", 0.1815, 0.1645, 0.9341], ["O", 0.6689, 0.3331, 0.6495], ["O", 0.1634, 0.8607, 0.6507], ["Hf", 0.36, 0.0464, 0.871], ["O", 0.2335, 0.5817, 0.7278], ["O", 0.4818, 0.033, 0.835], ["Hf", 0.9636, 0.1097, 0.6833], ["O", 0.0069, 0.179, 0.9178], ["O", 0.0705, 0.5375, 0.7776], ["O", 0.9905, 0.4487, 0.7074], ["O", 0.6061, 0.5146, 0.8863], ["Dy", 0.1564, 0.7371, 0.7456], ["O", 0.1624, 0.8493, 0.9643], ["Hf", 0.18, 0.4753, 0.6854], ["O", 0.8328, 0.6611, 0.9637], ["O", 0.3275, 0.1749, 0.9626], ["O", 0.4872, 0.6654, 0.9064], ["Dy", 0.6187, 0.163, 0.9286]]}, "structure_after_r2scan": {"lattice_angstrom": [[9.228, 5.328, 0.0], [-9.228, 5.328, 0.0], [0.0, 0.0, 44.693]], "sites_fractional": [["Si", 0.9987, 0.4952, 0.6147], ["Si", 0.1656, 0.8367, 0.6138], ["Si", 0.9982, 0.9975, 0.6123], ["Si", 0.1635, 0.3297, 0.6145], ["Si", 0.3342, 0.6618, 0.6163], ["Si", 0.3372, 0.1708, 0.613], ["Si", 0.5013, 0.4999, 0.6112], ["Si", 0.6675, 0.8321, 0.6128], ["Si", 0.4977, 0.9984, 0.6149], ["Si", 0.668, 0.3321, 0.612], ["Si", 0.831, 0.6615, 0.6118], ["Si", 0.8354, 0.1656, 0.6136], ["C", 0.1676, 0.6665, 0.6024], ["C", 0.3335, 0.0007, 0.5996], ["C", 0.167, 0.1658, 0.5999], ["C", 0.3311, 0.4972, 0.6], ["C", 0.4977, 0.831, 0.6009], ["C", 0.5027, 0.3342, 0.5983], ["C", 0.6668, 0.6665, 0.598], ["C", 0.8328, 0.9994, 0.5991], ["C", 0.6663, 0.1634, 0.6002], ["C", 0.8349, 0.4966, 0.5987], ["C", 0.9989, 0.8315, 0.5988], ["C", 0.0002, 0.3319, 0.5992], ["Si", 0.1671, 0.6665, 0.558], ["Si", 0.3333, 0.0, 0.5572], ["Si", 0.1667, 0.1667, 0.5572], ["Si", 0.3323, 0.4996, 0.5573], ["Si", 0.4988, 0.8325, 0.5577], ["Si", 0.5006, 0.3334, 0.5564], ["Si", 0.6667, 0.6668, 0.5564], ["Si", 0.8331, 0.0, 0.5568], ["Si", 0.6665, 0.1657, 0.5573], ["Si", 0.8339, 0.4991, 0.5567], ["Si", 1.0, 0.8332, 0.5567], ["Si", 1.0, 0.333, 0.5571], ["C", 0.1667, 0.5, 0.5429], ["C", 0.3333, 0.8333, 0.5429], ["C", 0.1667, 1.0, 0.5429], ["C", 0.3333, 0.3333, 0.5429], ["C", 0.5, 0.6667, 0.5429], ["C", 0.5, 0.1667, 0.5429], ["C", 0.6667, 0.5, 0.5429], ["C", 0.8333, 0.8333, 0.5429], ["C", 0.6667, 1.0, 0.5429], ["C", 0.8333, 0.3333, 0.5429], ["C", 0.0, 0.6667, 0.5429], ["C", 0.0, 0.1667, 0.5429], ["Si", 0.1667, 0.5, 0.5005], ["Si", 0.3333, 0.8333, 0.5005], ["Si", 0.1667, 1.0, 0.5005], ["Si", 0.3333, 0.3333, 0.5005], ["Si", 0.5, 0.6667, 0.5005], ["Si", 0.5, 0.1667, 0.5005], ["Si", 0.6667, 0.5, 0.5005], ["Si", 0.8333, 0.8333, 0.5005], ["Si", 0.6667, 1.0, 0.5005], ["Si", 0.8333, 0.3333, 0.5005], ["Si", 0.0, 0.6667, 0.5005], ["Si", 0.0, 0.1667, 0.5005], ["C", 0.1667, 0.6667, 0.4864], ["C", 0.3333, 0.0, 0.4864], ["C", 0.1667, 0.1667, 0.4864], ["C", 0.3333, 0.5, 0.4864], ["C", 0.5, 0.8333, 0.4864], ["C", 0.5, 0.3333, 0.4864], ["C", 0.6667, 0.6667, 0.4864], ["C", 0.8333, 0.0, 0.4864], ["C", 0.6667, 0.1667, 0.4864], ["C", 0.8333, 0.5, 0.4864], ["C", 0.0, 0.8333, 0.4864], ["C", 0.0, 0.3333, 0.4864], ["Si", 0.1667, 0.6667, 0.4441], ["Si", 0.3333, 0.0, 0.4441], ["Si", 0.1667, 0.1667, 0.4441], ["Si", 0.3333, 0.5, 0.4441], ["Si", 0.5, 0.8333, 0.4441], ["Si", 0.5, 0.3333, 0.4441], ["Si", 0.6667, 0.6667, 0.4441], ["Si", 0.8333, 0.0, 0.4441], ["Si", 0.6667, 0.1667, 0.4441], ["Si", 0.8333, 0.5, 0.4441], ["Si", 0.0, 0.8333, 0.4441], ["Si", 0.0, 0.3333, 0.4441], ["C", 1.0, 0.5, 0.4302], ["C", 0.1667, 0.8333, 0.4302], ["C", 0.0, 0.0, 0.4302], ["C", 0.1667, 0.3333, 0.4302], ["C", 0.3333, 0.6667, 0.4302], ["C", 0.3333, 0.1667, 0.4302], ["C", 0.5, 0.5, 0.4302], ["C", 0.6667, 0.8333, 0.4302], ["C", 0.5, 1.0, 0.4302], ["C", 0.6667, 0.3333, 0.4302], ["C", 0.8333, 0.6667, 0.4302], ["C", 0.8333, 0.1667, 0.4302], ["Si", 1.0, 0.5, 0.3878], ["Si", 0.1667, 0.8333, 0.3878], ["Si", 0.0, 0.0, 0.3878], ["Si", 0.1667, 0.3333, 0.3878], ["Si", 0.3333, 0.6667, 0.3878], ["Si", 0.3333, 0.1667, 0.3878], ["Si", 0.5, 0.5, 0.3878], ["Si", 0.6667, 0.8333, 0.3878], ["Si", 0.5, 1.0, 0.3878], ["Si", 0.6667, 0.3333, 0.3878], ["Si", 0.8333, 0.6667, 0.3878], ["Si", 0.8333, 0.1667, 0.3878], ["C", 0.1667, 0.6667, 0.3737], ["C", 0.3333, 0.0, 0.3737], ["C", 0.1667, 0.1667, 0.3737], ["C", 0.3333, 0.5, 0.3737], ["C", 0.5, 0.8333, 0.3737], ["C", 0.5, 0.3333, 0.3737], ["C", 0.6667, 0.6667, 0.3737], ["C", 0.8333, 0.0, 0.3737], ["C", 0.6667, 0.1667, 0.3737], ["C", 0.8333, 0.5, 0.3737], ["C", 0.0, 0.8333, 0.3737], ["C", 0.0, 0.3333, 0.3737], ["H", 0.1667, 0.6667, 0.3498], ["H", 0.3333, 0.0, 0.3498], ["H", 0.1667, 0.1667, 0.3498], ["H", 0.3333, 0.5, 0.3498], ["H", 0.5, 0.8333, 0.3498], ["H", 0.5, 0.3333, 0.3498], ["H", 0.6667, 0.6667, 0.3498], ["H", 0.8333, 0.0, 0.3498], ["H", 0.6667, 0.1667, 0.3498], ["H", 0.8333, 0.5, 0.3498], ["H", 0.0, 0.8333, 0.3498], ["H", 0.0, 0.3333, 0.3498], ["Si", 0.9999, 0.5027, 0.0011], ["Si", 0.1651, 0.8376, 0.0], ["Si", 0.0012, 0.0018, 0.9999], ["Si", 0.1678, 0.3348, 0.0008], ["Si", 0.332, 0.6688, 0.0004], ["Si", 0.3352, 0.1685, 0.9998], ["Si", 0.4995, 0.5022, 0.9996], ["Si", 0.6684, 0.8322, 0.999], ["Si", 0.4961, 0.9984, 0.9981], ["Si", 0.6668, 0.3344, 0.9981], ["Si", 0.8348, 0.6655, 0.9996], ["Si", 0.8298, 0.1666, 0.0003], ["C", 0.167, 0.67, 0.0142], ["C", 0.3339, 0.0023, 0.0139], ["C", 0.1676, 0.1682, 0.0138], ["C", 0.3329, 0.5016, 0.0139], ["C", 0.5013, 0.834, 0.0128], ["C", 0.5007, 0.3362, 0.013], ["C", 0.6665, 0.6665, 0.0136], ["C", 0.8332, 0.0009, 0.0133], ["C", 0.664, 0.1658, 0.0132], ["C", 0.8326, 0.4992, 0.0142], ["C", 0.9983, 0.8352, 0.014], ["C", 0.9996, 0.3326, 0.0137], ["Si", 0.1667, 0.6676, 0.0563], ["Si", 0.3338, 0.0006, 0.056], ["Si", 0.1668, 0.1667, 0.0563], ["Si", 0.3333, 0.5002, 0.0563], ["Si", 0.5004, 0.8336, 0.0557], ["Si", 0.5005, 0.334, 0.0557], ["Si", 0.6664, 0.6664, 0.056], ["Si", 0.833, 0.9998, 0.056], ["Si", 0.6658, 0.1663, 0.0557], ["Si", 0.8327, 0.4995, 0.0561], ["Si", 0.9996, 0.8336, 0.0561], ["Si", 0.9997, 0.3328, 0.0563], ["C", 0.1667, 0.5, 0.0703], ["C", 0.3333, 0.8333, 0.0703], ["C", 0.1667, 1.0, 0.0703], ["C", 0.3333, 0.3333, 0.0703], ["C", 0.5, 0.6667, 0.0703], ["C", 0.5, 0.1667, 0.0703], ["C", 0.6667, 0.5, 0.0703], ["C", 0.8333, 0.8333, 0.0703], ["C", 0.6667, 1.0, 0.0703], ["C", 0.8333, 0.3333, 0.0703], ["C", 0.0, 0.6667, 0.0703], ["C", 0.0, 0.1667, 0.0703], ["Si", 0.1667, 0.5, 0.1127], ["Si", 0.3333, 0.8333, 0.1127], ["Si", 0.1667, 1.0, 0.1127], ["Si", 0.3333, 0.3333, 0.1127], ["Si", 0.5, 0.6667, 0.1127], ["Si", 0.5, 0.1667, 0.1127], ["Si", 0.6667, 0.5, 0.1127], ["Si", 0.8333, 0.8333, 0.1127], ["Si", 0.6667, 1.0, 0.1127], ["Si", 0.8333, 0.3333, 0.1127], ["Si", 0.0, 0.6667, 0.1127], ["Si", 0.0, 0.1667, 0.1127], ["C", 0.1667, 0.6667, 0.1268], ["C", 0.3333, 0.0, 0.1268], ["C", 0.1667, 0.1667, 0.1268], ["C", 0.3333, 0.5, 0.1268], ["C", 0.5, 0.8333, 0.1268], ["C", 0.5, 0.3333, 0.1268], ["C", 0.6667, 0.6667, 0.1268], ["C", 0.8333, 0.0, 0.1268], ["C", 0.6667, 0.1667, 0.1268], ["C", 0.8333, 0.5, 0.1268], ["C", 0.0, 0.8333, 0.1268], ["C", 0.0, 0.3333, 0.1268], ["Si", 0.1667, 0.6667, 0.169], ["Si", 0.3333, 0.0, 0.169], ["Si", 0.1667, 0.1667, 0.169], ["Si", 0.3333, 0.5, 0.169], ["Si", 0.5, 0.8333, 0.169], ["Si", 0.5, 0.3333, 0.169], ["Si", 0.6667, 0.6667, 0.169], ["Si", 0.8333, 0.0, 0.169], ["Si", 0.6667, 0.1667, 0.169], ["Si", 0.8333, 0.5, 0.169], ["Si", 0.0, 0.8333, 0.169], ["Si", 0.0, 0.3333, 0.169], ["C", 1.0, 0.5, 0.183], ["C", 0.1667, 0.8333, 0.183], ["C", 0.0, 0.0, 0.183], ["C", 0.1667, 0.3333, 0.183], ["C", 0.3333, 0.6667, 0.183], ["C", 0.3333, 0.1667, 0.183], ["C", 0.5, 0.5, 0.183], ["C", 0.6667, 0.8333, 0.183], ["C", 0.5, 1.0, 0.183], ["C", 0.6667, 0.3333, 0.183], ["C", 0.8333, 0.6667, 0.183], ["C", 0.8333, 0.1667, 0.183], ["Si", 1.0, 0.5, 0.2253], ["Si", 0.1667, 0.8333, 0.2253], ["Si", 0.0, 0.0, 0.2253], ["Si", 0.1667, 0.3333, 0.2253], ["Si", 0.3333, 0.6667, 0.2253], ["Si", 0.3333, 0.1667, 0.2253], ["Si", 0.5, 0.5, 0.2253], ["Si", 0.6667, 0.8333, 0.2253], ["Si", 0.5, 1.0, 0.2253], ["Si", 0.6667, 0.3333, 0.2253], ["Si", 0.8333, 0.6667, 0.2253], ["Si", 0.8333, 0.1667, 0.2253], ["C", 0.1667, 0.6667, 0.2395], ["C", 0.3333, 0.0, 0.2395], ["C", 0.1667, 0.1667, 0.2395], ["C", 0.3333, 0.5, 0.2395], ["C", 0.5, 0.8333, 0.2395], ["C", 0.5, 0.3333, 0.2395], ["C", 0.6667, 0.6667, 0.2395], ["C", 0.8333, 0.0, 0.2395], ["C", 0.6667, 0.1667, 0.2395], ["C", 0.8333, 0.5, 0.2395], ["C", 0.0, 0.8333, 0.2395], ["C", 0.0, 0.3333, 0.2395], ["H", 0.1667, 0.6667, 0.2634], ["H", 0.3333, 0.0, 0.2634], ["H", 0.1667, 0.1667, 0.2634], ["H", 0.3333, 0.5, 0.2634], ["H", 0.5, 0.8333, 0.2634], ["H", 0.5, 0.3333, 0.2634], ["H", 0.6667, 0.6667, 0.2634], ["H", 0.8333, 0.0, 0.2634], ["H", 0.6667, 0.1667, 0.2634], ["H", 0.8333, 0.5, 0.2634], ["H", 0.0, 0.8333, 0.2634], ["H", 0.0, 0.3333, 0.2634], ["O", 0.3776, 0.4789, 0.7004], ["Hf", 0.6213, 0.3869, 0.8567], ["O", 0.4833, 0.9986, 0.6518], ["Hf", 0.5427, 0.6747, 0.6785], ["O", 0.8409, 0.9164, 0.7044], ["Dy", 0.96, 0.8024, 0.6786], ["O", 0.8711, 0.277, 0.7908], ["O", 0.2488, 0.366, 0.7609], ["O", 0.6619, 0.3267, 0.9621], ["O", 0.4167, 0.9386, 0.8985], ["O", 0.5274, 0.7602, 0.7178], ["O", 0.1102, 0.2776, 0.7083], ["Hf", 0.948, 0.0714, 0.8129], ["O", 0.0, 0.0831, 0.8575], ["O", 0.3598, 0.1886, 0.6495], ["O", 0.5554, 0.224, 0.8862], ["Hf", 0.2065, 0.2383, 0.8636], ["Hf", 0.3354, 0.0087, 0.6774], ["O", 0.6873, 0.3213, 0.8192], ["O", 0.6522, 0.5854, 0.6973], ["O", 0.3272, 0.6636, 0.9632], ["O", 0.2824, 0.874, 0.7095], ["O", 0.161, 0.5246, 0.9145], ["O", 0.8382, 0.5881, 0.7844], ["O", 0.1018, 0.025, 0.7052], ["O", 0.3908, 0.2205, 0.78], ["O", 0.1642, 0.2046, 0.8129], ["O", 0.2785, 0.8105, 0.79], ["Dy", 0.2561, 0.7865, 0.9314], ["O", 0.6612, 0.764, 0.8487], ["O", 0.5073, 0.5017, 0.6479], ["O", 0.7021, 0.3736, 0.7058], ["O", 0.4007, 0.606, 0.7903], ["O", 0.0807, 0.7544, 0.8969], ["Dy", 0.2667, 0.1908, 0.7364], ["O", 0.8271, 0.6501, 0.6475], ["O", 0.5869, 0.0351, 0.7664], ["O", 0.1752, 0.3397, 0.9623], ["Hf", 0.5429, 0.3737, 0.6781], ["O", 0.5499, 0.4931, 0.8275], ["Dy", 0.0058, 0.545, 0.8813], ["Hf", 0.8266, 0.9898, 0.9325], ["O", 0.2932, 0.437, 0.8438], ["O", 0.5375, 0.4987, 0.7625], ["O", 0.7032, 0.0288, 0.9064], ["O", 0.9947, 0.4775, 0.6517], ["Hf", 0.6569, 0.13, 0.804], ["O", 0.4849, 0.9897, 0.9617], ["Hf", 0.4117, 0.5763, 0.7441], ["Hf", 0.9562, 0.9098, 0.7435], ["Hf", 0.4862, 0.593, 0.8639], ["O", 0.8407, 0.5506, 0.8503], ["O", 0.4906, 0.5135, 0.962], ["Hf", 0.9027, 0.4743, 0.8086], ["O", 0.9457, 0.0842, 0.7629], ["O", 0.665, 0.8245, 0.6493], ["O", 0.2036, 0.0746, 0.8955], ["Dy", 0.9789, 0.8582, 0.8689], ["O", 0.2892, 0.3471, 0.9056], ["O", 0.84, 0.8434, 0.908], ["O", 0.0082, 0.0206, 0.9625], ["O", 0.952, 0.7255, 0.7261], ["Dy", 0.2795, 0.0098, 0.8022], ["O", 0.8291, 0.1671, 0.9622], ["O", 0.1494, 0.3229, 0.6515], ["O", 0.4195, 0.1986, 0.7037], ["O", 0.8536, 0.3549, 0.9078], ["Hf", 0.8274, 0.3236, 0.6811], ["O", 0.7488, 0.7921, 0.7589], ["Dy", 0.688, 0.6381, 0.9312], ["O", 0.3396, 0.6411, 0.6543], ["O", 0.8449, 0.1697, 0.6508], ["Dy", 0.6964, 0.9654, 0.7368], ["Dy", 0.0292, 0.3414, 0.7506], ["O", 0.005, 0.4965, 0.9649], ["Hf", 0.9853, 0.3476, 0.9365], ["O", 0.7471, 0.0346, 0.826], ["Dy", 0.5919, 0.9243, 0.8652], ["Hf", 0.2651, 0.6489, 0.8138], ["Hf", 0.3667, 0.3737, 0.8], ["Dy", 0.7136, 0.6906, 0.8036], ["O", 0.3922, 0.7228, 0.8498], ["O", 0.0762, 0.532, 0.8364], ["O", 0.6862, 0.8331, 0.9619], ["Hf", 0.3378, 0.5211, 0.934], ["O", 0.9895, 0.9931, 0.6491], ["O", 0.9247, 0.8802, 0.8141], ["O", 0.3812, 0.233, 0.8468], ["O", 0.1856, 0.9309, 0.845], ["O", 0.8188, 0.159, 0.7073], ["O", 0.149, 0.9613, 0.7611], ["Dy", 0.7346, 0.5409, 0.7393], ["Hf", 0.1812, 0.1615, 0.9347], ["O", 0.6697, 0.3317, 0.6495], ["O", 0.1635, 0.8595, 0.6509], ["Hf", 0.3612, 0.0461, 0.8714], ["O", 0.2355, 0.5813, 0.7286], ["O", 0.4844, 0.0333, 0.8347], ["Hf", 0.9674, 0.1108, 0.6831], ["O", 0.0074, 0.1775, 0.9178], ["O", 0.078, 0.5387, 0.7785], ["O", 0.9942, 0.4461, 0.7073], ["O", 0.6066, 0.5171, 0.8869], ["Dy", 0.159, 0.7362, 0.7459], ["O", 0.1635, 0.8468, 0.9642], ["Hf", 0.1843, 0.4746, 0.6858], ["O", 0.8331, 0.6589, 0.9638], ["O", 0.3273, 0.1735, 0.9629], ["O", 0.4854, 0.6649, 0.9066], ["Dy", 0.6182, 0.1614, 0.9289]]}, "definitions": "The barrier for holes is the channel's valence edge less the insulator's, and that for electrons is the insulator's conduction edge less the channel's. By our own rule, the glass's valence edge passes over one filled level for every 20 anions, which in oxides usually puts it 0.2 to 0.7 eV under the highest, and with nitrogen can put it further. Its conduction edge passes over up to as many empty levels that are spread over fewer than ten atoms.", "run_times": ["r²SCAN and HSE06 on the channel's crystal in our DFT code (8 atoms): 8 s on 16 vCPUs (Intel Xeon).", "melt, quench and vibrations of the glass with PET-MAD, 6 runs (98 atoms): 1,122 to 1,716 s each on 4 vCPUs (AMD EPYC, Intel Xeon).", "r²SCAN relaxation of the glass in our DFT code, 6 runs (98 atoms): 154 to 980 s each on 16 vCPUs (Intel Xeon).", "levels of the glass in our DFT code, once with HSE06 and twice with dielectric-dependent PBE0, 6 runs (98 atoms): 552 to 816 s each on 16 vCPUs (AMD EPYC, Intel Xeon).", "melt and quench of the insulator on the channel with PET-MAD, 10 runs (278 atoms): 768 to 1,799 s each on 16 vCPUs (AMD EPYC, Intel Xeon).", "r²SCAN relaxation of the stack in our DFT code, 10 runs (374 atoms): 291 to 615 s each on 16 vCPUs (AMD EPYC, Intel Xeon)."]}